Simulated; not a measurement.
{"material": "amorphous SiO₂/largely crystalline HfO₂ with an oxide layer of 50% W and 50% Zr", "family": "dipole layers between amorphous silica and largely crystalline hafnia", "design": {"dopant": "W", "codopant": "Zr", "share": 50}, "added_cations_1e14_per_cm2": {"W": 3.63, "Zr": 3.63}, "method": "Learned potentials made this structure. NEP89 quenched the two films, and PET-MAD relaxed them, and then, with every mass set to 25 u, melted the middle of the stack at 5000 K, held it at 3200 K for 4.5 ps, cooled it to 1400 K in 9 ps and then to 100 K, and relaxed it. r²SCAN at 500 eV (PAW, Γ point, dipole correction) then relaxed it for up to 12 steps, towards 0.12 eV/Å. Atoms tagged 0 stayed where the potentials put them, and those tagged 2 moved as one body. The undoped stacks' and crystalline oxides' values were calculated beforehand in the DFT code, with the same PAW files. A threshold shift is the vacuum step of a blank, which is the same stack with a layer of HfO₂, less this stack's.", "check_against_measurements": "This method missed its check: for six elements, differences between mean shifts were 0.32 V off, where 0.25 was allowed and predicting no change gives 0.44. That supports a large change's direction, and not its size. The other quantities are unchecked. No measured shift was compared for W. No measured shift was compared for Zr.", "limits": "There is no silicon channel, gate metal or fixed charge, and the layer was put at the interface by hand. The potentials have no explicit long-range electrostatics. PET-MAD's energies favour large dipoles more than r²SCAN's do, so it probably exaggerates differences between layers. The slab's free faces can set its gap. The melt's height is fixed by an assumed volume for each oxide, which the added thickness mostly repeats.", "note": "This is one small glass. Its step scatters from glass to glass by 0.6 to 1.2 V, depending on the layer, so only the mean of many is a prediction. A state's shares are as the DFT code divides it among the atoms, and another division would give other shares.", "zero_of_the_shifts": "The blank only adds HfO₂ to HfO₂, which should shift nothing, yet its vacuum step lies 0.26 ± 0.05 V from that of the stack with no layer, for an unknown cause. So the zero of these shifts is unsure by about that much, and those from the blank were mostly more negative than the measured ones. This layer's mean shift is negative from the blank and positive from the stack with no layer, so the calculation doesn't show which way it moves a threshold.", "threshold_shift_of_all_cells_V": {"mean": -0.053, "standard_error": 0.065, "cells": 128, "mean_from_the_stack_with_no_layer": 0.211}, "r2SCAN": {"vacuum_step_hafnia_less_silica_eV": -1.481, "slab_gap_eV": 3.303, "highest_filled_state_shares": {"O": 0.96, "Si": 0.0, "Hf": 0.03, "Zr": 0.0, "W": 0.01}, "lowest_empty_state_shares": {"O": 0.37, "Si": 0.01, "Hf": 0.05, "Zr": 0.01, "W": 0.55}, "threshold_shift_V": 0.142, "largest_force_left_eV_per_angstrom": 0.113, "dopants": {"W": {"effective_coordination_number": 4.3, "oxygen_bond_angstrom": 1.823, "share_of_its_oxygens_on_Si": 0.33, "share_of_its_oxygens_on_Hf": 0.39}, "Zr": {"effective_coordination_number": 5.21, "oxygen_bond_angstrom": 2.062, "share_of_its_oxygens_on_Si": 0.26, "share_of_its_oxygens_on_Hf": 0.83}}, "Si_O_Si_bridges": 41, "oxygens_on_one_Si": 14, "O_O_bonds": 0}, "structure_from_the_learned_potentials": {"cell_angstrom": [10.5, 10.5, 30.0], "elements": "O Si O O O O Si O O O Si O O O Si O O Si O Si O Si O O O Si O Si Si O Si Si O O O O Si O O O O O Si O O O O O Si Si Si Si O O O O O O O O Si O O Si Si Si O O Si O Si O Hf O O O Hf Hf Hf O O O Hf Hf O O O Hf Hf O O Hf O O O O Hf O O Hf Hf Hf O O O O O O Hf O Hf O O O O O Hf O Hf Hf O Hf O Hf O O O O O O Hf O Hf O O O O O Hf Hf O O O O O O Zr O Zr O O O O O O O O Zr W O O O Zr O O O O W O O W W", "tags": "1010111101100101101110101000101111011100001000010010101001000001011011002222222111221221121211111221122211222111212121212121212122112212121112111111111111111111111111111111", "positions_angstrom": [[8.426, 3.843, 15.881], [9.276, 6.598, 8.782], [10.291, 10.198, 12.154], [2.996, 5.014, 5.065], [7.604, 1.508, 11.414], [8.862, 6.475, 10.331], [0.51, 3.24, 10.217], [8.992, 10.259, 9.913], [1.563, 6.036, 6.796], [9.37, 6.188, 15.57], [10.094, 7.625, 15.827], [9.256, 2.443, 7.349], [2.486, 1.594, 8.789], [5.011, 9.399, 12.399], [8.118, 1.306, 7.238], [10.495, 1.745, 10.472], [0.502, 4.099, 14.756], [5.619, 5.34, 8.336], [3.039, 0.867, 11.201], [2.621, 0.276, 9.722], [10.217, 8.256, 14.337], [3.418, 9.474, 7.319], [4.995, 5.083, 12.557], [8.483, 7.932, 8.263], [5.96, 7.254, 11.292], [4.455, 5.193, 5.768], [5.246, 6.572, 5.405], [1.819, 4.564, 6.132], [6.348, 8.795, 11.58], [4.248, 5.209, 7.426], [1.32, 0.789, 14.33], [2.551, 2.236, 12.009], [3.515, 2.635, 17.129], [8.804, 3.14, 13.307], [0.328, 7.123, 8.728], [7.314, 4.852, 11.478], [10.384, 0.151, 10.613], [3.754, 2.84, 12.847], [0.644, 3.569, 8.636], [4.739, 2.2, 7.482], [10.146, 8.079, 6.354], [4.772, 8.794, 6.743], [8.879, 5.291, 11.441], [6.522, 4.073, 7.817], [7.016, 1.912, 6.204], [3.622, 9.763, 8.922], [6.17, 6.789, 7.864], [6.471, 9.838, 10.335], [5.922, 2.996, 6.726], [5.887, 7.631, 6.49], [7.566, 0.524, 10.083], [8.675, 8.676, 6.838], [4.678, 4.026, 15.057], [8.685, 10.321, 6.887], [1.192, 10.022, 9.895], [0.257, 4.085, 6.029], [2.465, 3.141, 6.653], [1.928, 3.347, 11.008], [2.119, 8.528, 7.172], [7.323, 1.287, 8.653], [10.026, 3.853, 7.483], [3.101, 0.407, 6.586], [5.366, 3.873, 5.466], [5.902, 5.632, 11.334], [0.922, 7.451, 7.235], [7.622, 2.099, 12.959], [6.237, 2.815, 13.365], [9.201, 5.213, 7.883], [4.926, 3.738, 13.472], [5.282, 5.224, 9.894], [3.167, 1.871, 7.334], [7.318, 8.254, 6.0], [9.837, 2.448, 23.406], [8.482, 9.452, 24.866], [3.232, 5.948, 24.876], [8.482, 5.947, 24.867], [9.85, 5.947, 23.399], [7.181, 4.195, 24.505], [9.85, 9.449, 23.397], [4.262, 7.482, 19.065], [3.987, 5.775, 16.859], [9.32, 5.923, 21.263], [1.935, 7.697, 24.506], [7.187, 7.698, 24.497], [1.795, 7.633, 19.311], [8.424, 0.712, 22.916], [6.032, 2.45, 24.934], [7.884, 3.142, 17.715], [8.576, 7.764, 20.824], [3.174, 4.19, 22.925], [1.544, 4.661, 20.028], [1.928, 0.7, 24.513], [7.687, 0.797, 13.995], [2.035, 9.672, 20.825], [6.403, 9.038, 15.056], [4.24, 4.272, 18.922], [6.588, 0.695, 15.866], [0.78, 2.448, 24.935], [5.703, 4.195, 23.121], [10.486, 0.939, 16.959], [3.274, 7.902, 20.764], [4.598, 5.948, 23.403], [0.454, 4.195, 23.123], [6.042, 5.953, 24.926], [6.279, 7.364, 17.263], [4.466, 2.42, 21.313], [3.186, 7.7, 22.921], [5.702, 0.702, 23.121], [4.586, 2.449, 23.412], [6.392, 4.669, 17.701], [3.491, 0.702, 20.724], [6.496, 4.874, 20.583], [6.043, 9.446, 24.927], [6.585, 10.125, 17.465], [5.713, 7.7, 23.109], [9.701, 2.551, 21.227], [7.181, 0.701, 24.504], [9.556, 8.075, 19.107], [4.597, 9.45, 23.405], [2.748, 7.265, 17.534], [3.224, 2.451, 24.894], [7.672, 8.657, 18.119], [8.425, 4.189, 22.917], [8.252, 4.17, 20.805], [0.791, 5.951, 24.93], [9.172, 4.169, 19.001], [3.231, 9.451, 24.877], [2.09, 2.164, 20.346], [0.454, 0.702, 23.122], [3.173, 0.712, 22.926], [3.301, 4.036, 20.705], [6.071, 2.495, 16.805], [1.929, 4.195, 24.512], [8.474, 2.45, 24.885], [9.935, 0.64, 19.145], [0.464, 7.699, 23.113], [7.552, 2.286, 19.715], [8.437, 7.7, 22.912], [8.505, 0.751, 20.598], [0.479, 3.101, 19.577], [9.763, 9.468, 21.297], [0.79, 9.445, 24.928], [4.504, 9.421, 21.297], [9.089, 8.69, 16.603], [2.597, 7.957, 11.869], [3.937, 0.458, 18.836], [0.588, 9.353, 19.485], [7.548, 9.644, 19.994], [5.61, 5.944, 19.158], [7.147, 7.207, 19.587], [1.864, 1.198, 15.788], [8.485, 1.386, 16.855], [4.09, 5.961, 21.181], [1.435, 1.81, 13.105], [4.671, 0.61, 15.515], [7.661, 8.836, 12.473], [10.292, 0.495, 14.815], [3.381, 0.303, 16.98], [4.691, 3.899, 16.949], [3.905, 7.63, 14.298], [1.371, 10.079, 17.725], [0.482, 2.652, 17.658], [9.09, 9.649, 13.58], [3.805, 8.685, 16.628], [2.222, 9.974, 13.864], [1.034, 7.366, 16.525], [9.886, 4.197, 10.84], [5.486, 7.649, 15.628], [9.311, 5.694, 12.939], [6.19, 6.365, 14.755], [3.408, 8.822, 13.073], [9.398, 4.595, 14.542]]}, "structure_after_r2SCAN": {"cell_angstrom": [10.5, 10.5, 30.0], "elements": "O Si O O O O Si O O O Si O O O Si O O Si O Si O Si O O O Si O Si Si O Si Si O O O O Si O O O O O Si O O O O O Si Si Si Si O O O O O O O O Si O O Si Si Si O O Si O Si O Hf O O O Hf Hf Hf O O O Hf Hf O O O Hf Hf O O Hf O O O O Hf O O Hf Hf Hf O O O O O O Hf O Hf O O O O O Hf O Hf Hf O Hf O Hf O O O O O O Hf O Hf O O O O O Hf Hf O O O O O O Zr O Zr O O O O O O O O Zr W O O O Zr O O O O W O O W W", "tags": "1010111101100101101110101000101111011100001000010010101001000001011011002222222111221221121211111221122211222111212121212121212122112212121112111111111111111111111111111111", "positions_angstrom": [[8.58, 3.672, 15.805], [9.276, 6.598, 8.782], [10.315, 10.135, 12.095], [2.996, 5.014, 5.065], [7.622, 1.427, 11.371], [8.868, 6.464, 10.328], [0.516, 3.206, 10.208], [9.004, 10.215, 9.843], [1.563, 6.036, 6.796], [9.441, 6.063, 15.505], [10.207, 7.485, 15.712], [9.256, 2.443, 7.349], [2.486, 1.594, 8.789], [5.089, 9.391, 12.35], [8.118, 1.306, 7.238], [10.49, 1.711, 10.444], [0.623, 4.043, 14.619], [5.619, 5.34, 8.336], [3.033, 0.802, 11.173], [2.603, 0.258, 9.693], [10.353, 8.097, 14.216], [3.418, 9.474, 7.319], [5.003, 4.974, 12.515], [8.483, 7.932, 8.263], [5.952, 7.199, 11.307], [4.455, 5.193, 5.768], [5.246, 6.572, 5.405], [1.819, 4.564, 6.132], [6.394, 8.74, 11.519], [4.248, 5.209, 7.426], [1.397, 0.659, 14.253], [2.568, 2.171, 11.98], [3.642, 2.464, 17.021], [8.884, 3.039, 13.227], [0.328, 7.123, 8.728], [7.322, 4.812, 11.435], [10.382, 0.113, 10.561], [3.812, 2.711, 12.797], [0.644, 3.569, 8.636], [4.739, 2.2, 7.482], [10.146, 8.079, 6.354], [4.772, 8.794, 6.743], [8.882, 5.253, 11.408], [6.522, 4.073, 7.817], [7.016, 1.912, 6.204], [3.622, 9.763, 8.922], [6.17, 6.789, 7.864], [6.496, 9.756, 10.251], [5.922, 2.996, 6.726], [5.887, 7.631, 6.49], [7.576, 0.463, 10.041], [8.675, 8.676, 6.838], [4.749, 3.894, 14.988], [8.685, 10.321, 6.887], [1.179, 9.998, 9.82], [0.257, 4.085, 6.029], [2.465, 3.141, 6.653], [1.93, 3.297, 11.008], [2.119, 8.528, 7.172], [7.323, 1.287, 8.653], [10.026, 3.853, 7.483], [3.101, 0.407, 6.586], [5.366, 3.873, 5.466], [5.903, 5.578, 11.321], [0.922, 7.451, 7.235], [7.693, 2.0, 12.911], [6.311, 2.725, 13.314], [9.201, 5.213, 7.883], [4.981, 3.619, 13.406], [5.27, 5.204, 9.882], [3.167, 1.871, 7.334], [7.318, 8.254, 6.0], [10.048, 2.314, 23.257], [8.694, 9.318, 24.718], [3.443, 5.814, 24.727], [8.693, 5.813, 24.719], [10.061, 5.812, 23.25], [7.392, 4.061, 24.356], [10.061, 9.315, 23.249], [4.404, 7.341, 18.918], [4.11, 5.633, 16.772], [9.514, 5.794, 21.112], [2.146, 7.563, 24.357], [7.398, 7.564, 24.349], [1.945, 7.485, 19.214], [8.635, 0.578, 22.767], [6.244, 2.316, 24.785], [8.001, 2.997, 17.628], [8.755, 7.621, 20.674], [3.385, 4.056, 22.776], [1.742, 4.532, 19.852], [2.139, 0.566, 24.364], [7.786, 0.69, 13.926], [2.222, 9.544, 20.693], [6.537, 8.877, 14.928], [4.411, 4.114, 18.796], [6.689, 0.552, 15.772], [0.991, 2.314, 24.787], [5.914, 4.061, 22.972], [10.598, 0.789, 16.873], [3.461, 7.781, 20.627], [4.809, 5.814, 23.255], [0.665, 4.061, 22.974], [6.253, 5.819, 24.777], [6.426, 7.224, 17.13], [4.66, 2.283, 21.161], [3.398, 7.566, 22.773], [5.913, 0.568, 22.973], [4.797, 2.315, 23.264], [6.531, 4.53, 17.556], [3.673, 0.572, 20.576], [6.694, 4.74, 20.409], [6.254, 9.312, 24.779], [6.667, 9.963, 17.349], [5.924, 7.565, 22.961], [9.905, 2.42, 21.086], [7.392, 0.567, 24.356], [9.709, 7.944, 18.954], [4.808, 9.316, 23.257], [2.859, 7.103, 17.422], [3.435, 2.317, 24.745], [7.797, 8.535, 17.996], [8.636, 4.055, 22.768], [8.439, 4.046, 20.676], [1.002, 5.817, 24.781], [9.337, 4.022, 18.867], [3.442, 9.317, 24.729], [2.268, 2.036, 20.223], [0.665, 0.568, 22.974], [3.384, 0.578, 22.778], [3.472, 3.897, 20.582], [6.18, 2.338, 16.715], [2.14, 4.061, 24.363], [8.685, 2.316, 24.736], [10.118, 0.501, 19.026], [0.676, 7.564, 22.964], [7.72, 2.147, 19.623], [8.648, 7.566, 22.763], [8.694, 0.62, 20.481], [0.659, 2.975, 19.426], [9.953, 9.319, 21.154], [1.001, 9.311, 24.78], [4.7, 9.29, 21.146], [9.199, 8.58, 16.452], [2.693, 7.912, 11.741], [4.07, 0.286, 18.685], [0.763, 9.202, 19.365], [7.741, 9.531, 19.857], [5.773, 5.822, 19.014], [7.276, 7.111, 19.476], [1.962, 1.078, 15.694], [8.591, 1.231, 16.794], [4.297, 5.823, 21.029], [1.459, 1.723, 13.068], [4.779, 0.44, 15.39], [7.741, 8.764, 12.361], [10.384, 0.326, 14.746], [3.482, 0.138, 16.842], [4.807, 3.739, 16.86], [4.016, 7.486, 14.147], [1.502, 9.906, 17.587], [0.638, 2.502, 17.523], [9.169, 9.494, 13.528], [3.917, 8.504, 16.492], [2.32, 9.865, 13.789], [1.136, 7.213, 16.425], [9.885, 4.163, 10.807], [5.597, 7.505, 15.513], [9.321, 5.628, 12.907], [6.285, 6.206, 14.646], [3.505, 8.725, 12.979], [9.493, 4.48, 14.463]]}, "run_times": ["melt and quench of 2 cells with the learned potential PET-MAD, 64 runs (172 atoms): 2,809 to 6,011 s each on 4 vCPUs (AMD EPYC, Intel Xeon).", "r²SCAN relaxation, 128 runs (172 atoms): 131 to 934 s each on 16 vCPUs (AMD EPYC, Intel Xeon).", "HSE06 single point, 4 runs (172 atoms): 763 to 1,164 s each on 16 vCPUs (Intel Xeon)."]}